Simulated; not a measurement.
{"formula": "C14H13NO4", "space_group": "Pc", "property": "Bader charges", "method": {"name": "r²SCAN+rVV10, with Bader's analysis of the density", "program": "our DFT code", "known_error": "In our tests on over 100 crystals, our DFT code's and VASP's mean charges of an element differed by 0.01 e in the median, and by about 0.3 e at most, in perchlorates, where our DFT code's match a calculation with all the electrons."}, "notes": ["Sites are numbered by element in the order of the structure's list, and are given only where an element's atoms differ by 0.05 e or more.", "A Bader charge is not an oxidation state: in a salt it's usually smaller, and in an alloy it also counts how the atoms share the space.", "Our own script averages the atoms' charges, and gives any maximum of the density on a bond between two like atoms of a non-metal or metalloid to those atoms.", "The remaining notes are on the crystal's structure and ground state.", "In a crystal of molecules, the gap in r²SCAN+rVV10 was typically 35 to 45% narrower than by G₀W₀ in our tests."], "values": {"mean_charges_e": {"C": 0.37, "H": 0.07, "O": -1.19, "N": -1.28}, "charges_of_unlike_sites_e": {"C1": -0.05, "C2": -0.03, "C3": 0.36, "C4": -0.04, "C5": 0.04, "C6": -0.03, "C7": 1.62, "C8": 1.45, "C9": -0.01, "C10": 0.44, "C11": -0.03, "C12": -0.02, "C13": -0.01, "C14": 1.46, "H1": 0.08, "H2": 0.08, "H3": 0.05, "H4": 0.12, "H5": 0.05, "H6": 0.03, "H7": 0.03, "H8": 0.11, "H9": 0.05, "H10": 0.05, "H11": 0.08, "H12": 0.08, "H13": 0.08, "O1": -1.24, "O2": -1.15, "O3": -1.19, "O4": -1.2}, "mean_basin_volumes_Å3": {"C": 9.3, "H": 6.2, "O": 17.0, "N": 11.3}}, "structure": {"cell": {"a": 6.369, "b": 12.889, "c": 7.19, "beta": 100.13}, "sites": [["C", "2a", 0, 0.0214, 0], ["C", "2a", 0.0277, 0.1622, 0.5077], ["C", "2a", 0.066, 0.3051, 0.0314], ["C", "2a", 0.2119, 0.0289, 0.0886], ["C", "2a", 0.2269, 0.3577, 0.9769], ["C", "2a", 0.2395, 0.1542, 0.5984], ["C", "2a", 0.2452, 0.4707, 0.9793], ["C", "2a", 0.2699, 0.1395, 0.1144], ["C", "2a", 0.3359, 0.0577, 0.6398], ["C", "2a", 0.48, 0.3933, 0.4184], ["C", "2a", 0.6317, 0.3611, 0.5942], ["C", "2a", 0.8779, 0.3505, 0.0997], ["C", "2a", 0.9033, 0.0739, 0.4568], ["C", "2a", 0.9147, 0.1276, 0.964], ["H", "2a", 0.3309, 0.2241, 0.6369], ["H", "2a", 0.3576, 0.3156, 0.9343], ["H", "2a", 0.3315, 0.3495, 0.3993], ["H", "2a", 0.5003, 0.0524, 0.7105], ["H", "2a", 0.5506, 0.3848, 0.292], ["H", "2a", 0.5616, 0.376, 0.7194], ["H", "2a", 0.6643, 0.2781, 0.589], ["H", "2a", 0.7385, 0.0808, 0.3865], ["H", "2a", 0.7828, 0.4029, 0.6078], ["H", "2a", 0.7643, 0.2907, 0.1216], ["H", "2a", 0.7982, 0.408, 0.0009], ["H", "2a", 0.9326, 0.3916, 0.2329], ["H", "2a", 0.9596, 0.2387, 0.4775], ["O", "2a", 0.1182, 0.4671, 0.5224], ["O", "2a", 0.4308, 0.4975, 0.9265], ["O", "2a", 0.4375, 0.177, 0.1891], ["O", "2a", 0.7398, 0.1548, 0.8851], ["N", "2a", 0.0832, 0.1956, 0.0365]], "relaxed_in": "r²SCAN+rVV10", "starting_structure": "a measured one from the Crystallography Open Database"}, "ground_state": {"method": "r²SCAN+rVV10", "program": "our DFT code", "energy_above_hull_meV_per_atom": 203, "magnetic_order": "none"}, "run_times": {"this_property": ["Our DFT code, r²SCAN+rVV10 single point with Bader charges (64 atoms, 72 k-points): 41 s on 16 vCPUs (AMD EPYC)."]}}